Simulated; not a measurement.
{"formula": "EuB6", "space_group": "Pm-3m", "property": "relaxed structure and ground state", "method": {"name": "revPBE", "program": "dft", "in_general": "The crystal is relaxed with density functional theory in a plane-wave PAW code, using revPBE, a GGA functional, with spin. DFT starts from a learned potential's guess (PET-MAD or PET-OMat) where that lies near the starting structure, and from the starting structure too where the guess goes far. A few collinear magnetic orders are tried wherever a moment survives, and the relaxation keeps the starting symmetry unless such an order lowers it. All this is at 0 K, for perfectly ordered crystals, without zero-point energy, spin–orbit coupling, a Hubbard U or long-range dispersion forces."}, "notes": ["Eu's 4f electrons are in the valence. Functionals often place such levels poorly, and we haven't tested revPBE on them."], "caution": "Some of these results are doubtful; see the notes after them.", "values": {"volume_Å3_per_atom": 10.44, "density_g_per_cm3": 4.93, "formation_energy_eV_per_atom": -0.475, "band_gap_eV": 0.0, "magnetic_order": "ferromagnetic", "net_spin_moment_μB_per_formula_unit": 6.83, "largest_atomic_spin_moment_μB": 6.69}, "structure": {"cell": {"a": 4.18}, "sites": [["Eu", "1a", 0, 0, 0], ["B", "6f", 0.2013, 0.5, 0.5]], "relaxed_in": "revPBE", "starting_structure": "a measured one from the Crystallography Open Database", "before_relaxation": {"space_group": "Pm-3m", "cell": {"a": 4.19}, "sites": [["Eu", "1a", 0, 0, 0], ["B", "6f", 0.2043, 0.5, 0.5]]}}, "measured": ["Measured at an unlisted temperature: a = 4.190 Å (Tarascon et al., Solid State Communications, 1981; COD 1008905). The relaxed volume is 0.7% smaller. In the measured cell, the relaxed fractional coordinates put every atom within 0.02 Å of its measured place."], "notes_on_the_results": {"notes": ["Relaxed EuB₆: space group Pm-3m, 7 atoms in the primitive cell, 10.44 Å³ per atom, 4.93 g/cm³", "Neighbours: Eu has 24 B at 3.07 Å. B has 5 B (1 at 1.68 and 4 at 1.77 Å) and 4 Eu at 3.07 Å.", "Formation energy: −0.475 eV per atom, from bcc Eu (space group Im-3m, antiferromagnetic in revPBE) and α-rhombohedral B (space group R-3m).", "Magnetism: undecided, since the lowest states are too close to rank with confidence. One has opposed spins and no net moment, and the results here are for another, which is ferromagnetic, with a net moment of 6.83 μB per formula unit (μ₀M = 1.090 T). The moments within atomic spheres, whose radii are about 0.4 of each atom's shortest bond and so grow with it, are Eu 6.69 μB.", "This is the lowest state found from four collinear starts. On the structure relaxed from parallel spins, rougher runs with fewer k-points give the states these energies in meV per Eu, by the share of Eu–Eu pairs that are opposed: parallel, 0; 2/3 at 4.18 Å, +0.2; 1/3 at 4.18 Å, +2.3; all at 4.18 Å, +7.1. With the full k-points, and relaxed only where that promised a gain, the best other state lies 3.7 meV per Eu higher.", "Band gap (revPBE): none, so it is a metal. The density of states at the Fermi level, averaged over about 0.1 eV, is 0.30 per eV per atom. Its spin polarisation is 86%, in favour of the majority spin."]}, "run_times": {"this_calculation": ["revPBE single point, 8 runs (spin-polarised): from 1 s (7 atoms, 128 k-points) to 20 s (14 atoms, 686 k-points) on 4 vCPUs, summing to 57 s.", "revPBE relaxation (7 atoms, 9×9×9 k-mesh, spin-polarised, 5 steps): 8 s on 4 vCPUs (AMD EPYC).", "revPBE single point with band energies (7 atoms, 1,372 k-points, bands at 118 k-points, spin-polarised): 6 s on 4 vCPUs (AMD EPYC).", "Together these used 4.7 vCPU-minutes."]}}